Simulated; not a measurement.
{"formula": "CsPaF6", "space_group": "R-3", "property": "band gap", "method": {"name": "HSE06, without phonons or spin–orbit coupling, but for the values that name the coupling", "program": "dft", "known_error": "In our three tests on gaps that end in an empty f level, HSE06 without spin–orbit coupling lay 0 to 1.1 eV above the measured optical gap."}, "notes": ["The change that spin–orbit coupling makes to the gap is from HSE06 made self-consistent with it.", "Coordinates of k are in the reciprocal axes of the conventional cell.", "The remaining notes are on the crystal's structure and ground state.", "Few compounds of Pa have been made, so a missing competing phase is likelier than usual."], "values": {"band_gap_eV": 6.73, "gap_type": "indirect, but nearly direct", "valence_top_at": "zone-boundary point k = (0.5, 0.5, 0)", "conduction_bottom_at": "zone-boundary point k = (0, 1, 0.5)", "least_direct_gap_eV": 6.74, "least_direct_gap_at": "zone-boundary point k = (0.5, 0.5, 0)", "band_gap_with_spin_orbit_eV": 6.42, "gap_type_with_spin_orbit": "direct, or nearly so", "least_direct_gap_with_spin_orbit_eV": 6.42}, "structure": {"cell": {"a": 8.014, "c": 8.331}, "sites": [["Cs", "3a", 0, 0, 0], ["Pa", "3b", 0, 0, 0.5], ["F", "18f", 0.0439, 0.2274, 0.653]], "relaxed_in": "r²SCAN", "starting_structure": "a guess, made by putting other elements into another crystal's structure, and relaxing or resizing it with learned potentials"}, "ground_state": {"method": "r²SCAN", "program": "dft", "energy_above_hull_meV_per_atom": 35, "band_gap_eV": 4.87, "band_gap_with_spin_orbit_eV": 4.58, "magnetic_order": "none"}, "notes_on_the_results": {"notes": ["The remaining notes are on the crystal's structure and ground state.", "The crystal lies 35 meV per atom above another structure of this formula, one from our own calculations in space group Cmme."]}, "run_times": {"this_property": ["HSE06 single point with band energies, 2 runs (8 atoms): 15 s (3×3×3 k-mesh, bands at 2 k-points) and 35 s (54 k-points, bands at 3 k-points) on 16 vCPUs (AMD EPYC).", "HSE06+SOC single point with band energies (8 atoms, 3×3×3 k-mesh, bands at 2 k-points): 65 s on 16 vCPUs (AMD EPYC).", "Together these used 31 vCPU-minutes."]}}